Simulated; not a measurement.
{"property": "adsorption energy beyond DFT", "adsorbate": "SiMe3Cl", "adsorbate_name": "chlorotrimethylsilane", "adsorbate_formula": "C3H9ClSi", "surface": "Ru(0001), with a full layer of H in fcc hollows", "series": ["Adsorption of trimethylsilyl compounds, Me3SiX, on Ru(0001), with a full layer of H in fcc hollows, changing the group X", "Adsorption of the methylchlorosilanes on Ru(0001), with a full layer of H in fcc hollows, changing the number of Cl", "Adsorption of SiMe3Cl on Ru(0001), changing how the surface is ended"], "definition": "The energy of the slab with one adsorbate, less those of the relaxed clean slab and the free adsorbate, so that a negative one means binding. It has no zero-point, thermal or spin–orbit term.", "slab": "The slab was cut from the bulk crystal, with 4 atomic layers. The lowest 2 are held at the bulk's places. Its cell has 64 Ru and 16 H, and one adsorbate on one side, which is 0.99 per nm².", "structures": "A value beyond DFT is from single points in our DFT code on r²SCAN+rVV10's lattice and structures, and not at its own minimum. The structure with the adsorbate is the lowest found in which it stays whole, from poses that learned potentials proposed. No atom of it is within bonding distance of the surface, and it has no ordinary hydrogen bond.", "methods": {"RPA": "Exact exchange and the RPA's correlation on PBEsol's orbitals, with PAW, cutoffs of 570 eV for the orbitals and 200 eV for the response, and our DFT code's own corrections for that cutoff and for the mesh. It takes the whole slab, without spin, in a cell 26 Å high, with a shifted 2×2 mesh, and the free adsorbate in a box. The slab has Fermi–Dirac smearing of 0.1 eV.", "the functionals": "Plane-wave PAW DFT in our DFT code, with a dipole correction and Gaussian smearing of 0.2 eV, extrapolated to none. r²SCAN+rVV10 relaxed the slabs at a cutoff of 570 eV with a shifted 2×2 mesh, and their energies are single points with a shifted 3×3 mesh. rev-vdW-DF2 and vdW-DF2 each relaxed the lowest structure and its references again, with no search of its own (so a looser form may be lower in it) and with the slab scaled to its own lattice, at 510 eV (570 for vdW-DF2). VASP 6.6.1 repeated the main single points at 600 eV, from two starts of the spins and with a free moment. In at least one of VASP's single points the second start didn't finish, so the first was taken. The free adsorbate is in a box, at Γ with 0.01 eV of smearing, relaxed from a conformer that the learned potential OrbMol chose. Our DFT code's cutoffs are the middle of a smooth edge, and its single points have its search for lower electronic states. The slab's runs have no spin."}, "known_errors": {"beyond DFT": "This sort of face and adsorbate is unchecked against measurements. Against 16 measured energies of NH₃ and small organic molecules on Cu, Ag, Au and Pt, RPA erred by 0.12 eV (18%) on average, and missed our marks for changes between like cases; r²SCAN+rVV10 erred by 0.22 eV (31%) in the same cases. In tests of convergence alone, a finer mesh or a higher response cutoff moved the RPA by 0.01 eV (1%) on average.", "the functionals": "This sort of face wasn't checked against measurements. On others r²SCAN+rVV10 mostly bound small adsorbates too strongly, with mean errors of 23% for atoms, radicals and CO on bare metals, 31% for other molecules there and 41% on bare conducting compounds. Against the RPA on its own structures, on Cu, Ru, Mo and TiN, r²SCAN+rVV10 bound molecules more strongly by 0.42 eV on average (44%, in 38 cases), and atoms and radicals by 0.45 eV (12%, in 17). rev-vdW-DF2 did so by 21% and 13%. In 70 random cases, two searches that were at least as thorough as this one differed by over 0.05 eV in five (by up to 1.2 eV, or about 50%), and in a sixth only one of them found a minimum with the molecule whole. So a lower structure is missed in a few per cent or more. In 25 cases, 1.3 to 2 times the area moved the energy by 0.02 eV on average (1%), and 0.19 at most. On ten metallic faces two more held layers moved CO's and O's energies by 0.06 eV on average (2%), and by 0.13 at most."}, "adsorption_energy_eV": {"RPA": -0.31, "r²SCAN+rVV10": -0.43, "rev-vdW-DF2": -0.37, "vdW-DF2": -0.37}, "agreement": "All the methods agree on the sign.", "structure": {"about": "In Å, from the slab's nearest atom, with z along the outward normal.", "cell_ang": [[10.788, 0.0, 0.0], [-5.394, 9.343, 0.0], [0.0, 0.0, 28.0]], "adsorbate": ["Si -2.72 1.52 3.68", "C -1.16 0.66 3.13", "H -0.29 1.11 3.60", "H -1.18 -0.40 3.39", "H -1.04 0.74 2.05", "C -2.98 1.37 5.51", "H -2.17 1.85 6.05", "H -3.92 1.83 5.81", "H -3.01 0.32 5.81", "C -2.75 3.30 3.13", "H -3.69 3.78 3.38", "H -1.94 3.86 3.60", "H -2.61 3.37 2.04", "Cl -4.32 0.56 2.75"], "nearest_atoms_of_the_slab": ["H 0.00 0.00 0.00", "H -2.70 4.68 0.00", "H -1.36 2.34 0.01", "H -4.05 2.36 0.01", "H -2.69 0.00 0.01", "H -5.42 -0.01 0.00", "Ru -2.71 3.12 -1.03", "Ru -1.36 0.78 -1.03", "H 1.34 2.34 0.01", "H -0.01 4.67 0.01", "H -5.40 4.67 0.01", "H -1.35 -2.33 0.01", "Ru -4.05 0.79 -1.03", "Ru 1.34 0.79 -1.03"]}, "run_times": ["the RPA on PBEsol's orbitals, in our DFT code, 2 runs (80 to 94 atoms): 214 to 216 s each on one H200.", "the RPA on PBEsol's orbitals, for the free adsorbate, in our DFT code (14 atoms): 30 s on one H200."]}